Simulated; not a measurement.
{"property": "XPS core-level shifts at a defect", "host": "SiGe, ordered as zinc blende (the real alloy is random)", "formula": "SiGe", "space_group": "F-43m", "defect": "B on a site of Ge next to P on a site of Ge", "symbol": "B_Ge–P_Ge(0)", "charge": 0, "series": ["Core-level shifts of B in SiGe, ordered as zinc blende (the real alloy is random)", "Core-level shifts of P in SiGe, ordered as zinc blende (the real alloy is random)", "Core-level shifts of the host's atoms around a guest on a site of Ge next to P on a site of Ge in SiGe, ordered as zinc blende (the real alloy is random)"], "method": "Every value is calculated by DFT, and not measured, in the plane-wave PAW program VASP 6.6.1. The cell has 216 sites, on a lattice from r²SCAN in our DFT code, with one mean-value k-point, a cutoff of 410 eV, a finer grid for the density than usual and the PAW files B_GW, Ge_GW, P_GW and Si_GW. The start is the lowest state of this charge in an earlier search of many sites, shapes and spins, in r²SCAN and HSE06. Its relaxation is in the meta-GGA r²SCAN, as a closed shell. That state's bonds, charges and core levels are used to choose at most three atoms, within 5.5 Å of the defect. On that structure, r²SCAN, the screened hybrid HSE06 and the GGA PBEsol give each one's binding energy as the difference of two total energies (ΔSCF), without and with a whole core hole. Its electron leaves the cell, the valence electrons relax, and the atoms and the other core electrons are held. The hole has no spin, and there is no spin–orbit coupling. Such an energy holds a constant of the PAW file, so only its shift is given, from a reference in the same supercell. Our own code aligns each cell with the perfect one by its far atoms' core levels, and takes out the potential of a charged defect's images, as Kumagai and Oba's point charges (Phys. Rev. B 89, 195205) in the crystal's calculated static permittivity. Bader charges are from critic2, with the smooth valence density summed in the whole density's basins, so they can differ from all-electron ones. The warm-ups start from neutral atoms' density, which in a charged cell draws a harmless warning from VASP's mixer (BRMIX).", "definitions": "A positive shift is to a higher binding energy. It's that between two peaks of one sample, with one Fermi level, in the limit of few defects. A defect that moves the Fermi level also moves all the peaks together, which isn't counted. A charged defect's own potential is counted, with no screening by free carriers or by a nearby defect of the other sign. The initial-state part is from the Kohn–Sham core level in the ground state, and the screening part is the rest, which is negative where the electrons screen the hole better than at the reference. The final state is the one that an SCF with a closed shell reached, and there are no satellites, widths or intensities. Few atoms lie beside a dilute defect, so a shift doesn't show that its peak could be seen. A small v is a vacancy.", "lab_check": "This method missed its lab check, whose mark was a mean miss of 25%. On 36 shifts of a host's atom with one or two known bonds changed, r²SCAN's mean miss was 0.63 eV, or 56% of the measured shifts' mean size (59% in HSE06 and 52% in PBEsol). Of the 34 that were measured at 0.3 eV or more, it gave 33 the right sign and 1 almost no shift, but it gave the smaller shift of Si–H in silicon the wrong sign. All are lines of O, C, Si, Ge or As, so no metal's line was checked, and none was measured at a lone defect in a bulk crystal. They are of the same bond at a surface, at an interface or in a film, where its strain, screening and charge differ. Our shift was too large in 13 of the 14 where our defect was charged (mostly O–H), and too small in 15 of the 22 where it was neutral. On 6 shifts between two forms of a guest, mostly in heavily doped or implanted samples, r²SCAN's mean miss was 2.55 eV (89%), with every sign right. Most of that miss is from two shifts in SiO₂ between forms of opposite charge, which it made about 2.5 times too large.", "known_error": "In our tests in r²SCAN, a cell about twice as large moved 35 shifts at 16 charged defects by a mean 0.02 eV (1.5% of their mean size) and at most 0.08, and 12 shifts at 6 neutral ones by a mean 0.04 eV (6%) and at most 0.15, at a deep defect in silicon. A cutoff of 600 eV with harder PAW files for the light elements moved 20 shifts by a mean 0.01 eV (0.7%). Like atoms' core levels in the perfect cells differ by up to 0.04 eV, and mostly by under 0.01, so a shift of under 0.1 eV means little. Searching 61 defects again, with three times the random moves, found a lower state at 7 of their 183 stable charges (4%).", "notes": ["With one k-point, atoms that should be alike beside a deep defect in silicon can differ in their places and shifts, and the most shifted of them is the one given. This host's narrow gap probably gives it the same error.", "In our test on one pair of gas molecules, the frozen core of this PAW file for B made the B 1s shift 7% larger than all-electron ΔSCF's in PySCF.", "In our tests on a few gas molecules, the frozen core of this PAW file for P made P 2p shifts about 8% larger than all-electron ΔSCF's in PySCF.", "In our tests on a few gas molecules, the frozen core of this PAW file for Si made Si 2p shifts about 10% larger than all-electron ΔSCF's in PySCF with bonds to F or Cl, and about 20% with bonds to O."], "lines": [{"line": "B 1s", "atom": "B1", "which": "the defect's own B", "neighbours_in_r²SCAN": "4 Si at 2.08 to 2.11 Å", "against": "the line of B_Ge(-1) in the same crystal", "shift_eV": {"r²SCAN": 0.34, "HSE06": 0.35, "PBEsol": 0.32}, "agreement_between_methods": "The three methods agree on the sign. They span 0.03 eV, or 9% of their mean size.", "parts_in_r²SCAN_eV": {"initial_state": 0.35, "screening": -0.01}, "alignment_and_images_included_in_r²SCAN_eV": 0.19, "reference_sites_in_r²SCAN": [{"neighbours": "4 Si at 2.08 to 2.09 Å"}]}, {"line": "P 2p", "atom": "P2", "which": "the defect's own P", "neighbours_in_r²SCAN": "4 Si at 2.34 to 2.42 Å", "against": "the line of P_Ge(+1) in the same crystal", "shift_eV": {"r²SCAN": -0.34, "HSE06": -0.34, "PBEsol": -0.31}, "agreement_between_methods": "The three methods agree on the sign. They span 0.03 eV, or 9% of their mean size.", "parts_in_r²SCAN_eV": {"initial_state": -0.32, "screening": -0.02}, "alignment_and_images_included_in_r²SCAN_eV": -0.21, "reference_sites_in_r²SCAN": [{"neighbours": "4 Si at 2.36 Å"}]}, {"line": "Si 2p", "atom": "Si5", "which": "the Si whose bonds the defect changes most, or one of several such, which is on or near a site of its own, 2.1 Å from the nearest part of the defect", "neighbours_in_r²SCAN": "1 B at 2.09 Å, 1 P at 2.42 Å and 2 Ge at 2.44 Å", "against": "the line of Si in the perfect crystal", "shift_eV": {"r²SCAN": 0.54, "HSE06": 0.57, "PBEsol": 0.49}, "agreement_between_methods": "The three methods agree on the sign. They span 0.08 eV, or 15% of their mean size.", "parts_in_r²SCAN_eV": {"initial_state": 0.47, "screening": 0.07}, "alignment_and_images_included_in_r²SCAN_eV": -0.02, "reference_sites_in_r²SCAN": [{"neighbours": "4 Ge at 2.40 Å", "Bader_charge_e": 0.35}]}], "structure_in_r²SCAN": {"shape": "One B lies on a 4-fold site of Ge, with 4 Si at 2.08 to 2.11 Å. One P lies on a 4-fold site of Ge, with 4 Si at 2.34 to 2.42 Å. Those two atoms are 3.81 Å apart.", "largest_force_eV_per_Å": 0.02, "triplet_above_the_closed_shell_at_this_structure_and_k_point_eV": 1.06, "nearest_and_most_shifted_atoms": {"columns": "atom, x, y and z (Å from the defect's middle), and initial-state shift (eV; B 1s, Ge 2p, P 2p and Si 2p) from its own site in the perfect crystal, or for one of the defect's own atoms from its reference. The initial-state shifts of Ge are rough here, with the d shell frozen, which has moved them by up to 0.6 eV, or more than their size", "rows": ["B1 1.346 -0.008 1.346 +0.35", "P2 -1.346 0.008 -1.346 -0.32", "Si3 0.161 -1.198 2.579 -0.07", "Si4 2.579 -1.198 0.161 -0.07", "Si5 0.142 1.204 0.142 +0.47", "Si6 2.556 1.219 2.556 -0.03", "Si7 -2.741 -1.355 -0.045 +0.49", "Si8 -0.045 -1.355 -2.741 +0.49", "Si9 -2.727 1.354 -2.727 +0.58", "Ge10 1.373 -2.695 -1.320 +0.05", "Ge11 -1.320 -2.695 1.373 +0.05", "Ge12 1.347 2.710 -1.360 +0.04", "Ge13 -1.360 2.710 1.348 +0.04", "Ge14 4.080 -0.008 -1.339 -0.06", "Ge15 -1.339 -0.008 4.081 -0.06", "Ge16 4.079 -2.703 1.355 -0.08", "Ge17 -1.379 2.762 -4.153 +0.12", "Ge18 -4.153 2.762 -1.379 +0.12", "Ge19 -4.159 -2.749 -1.419 +0.12", "Ge20 -4.147 -0.011 -4.147 +0.18"]}, "references": {"B_Ge(-1)": "One B lies on a 4-fold site of Ge, with 4 Si at 2.08 to 2.09 Å.", "P_Ge(+1)": "One P lies on a 4-fold site of Ge, with 4 Si at 2.36 Å."}, "primitive_cell_Å": ["2.7734 -2.7734 0.0000", "-2.7734 0.0000 -2.7734", "2.7734 2.7734 0.0000"], "supercell_matrix": [[3, 6, 3], [3, 0, 3], [3, 0, -3]], "nearest_image_Å": 16.6}, "run_times": ["r²SCAN relaxation in VASP, with core levels and a triplet's single point, 3 runs (216 atoms): 1,435 to 1,611 s each on 16 vCPUs (AMD EPYC).", "r²SCAN relaxation of the perfect cell in VASP, with core levels (216 atoms): 697 s on 16 vCPUs (AMD EPYC).", "r²SCAN single point in VASP, and its Bader charges in critic2, 4 runs (216 atoms): 804 to 922 s each on 16 vCPUs (AMD EPYC).", "r²SCAN single points without a core hole and with each, in VASP, from a semilocal warm-up, 5 runs (216 atoms): 925 to 3,853 s each on 16 vCPUs (AMD EPYC, Intel Xeon).", "HSE06 single point without a core hole, in VASP, from a semilocal warm-up, 5 runs (216 atoms): 1,631 to 2,437 s each on 16 vCPUs (AMD EPYC, Intel Xeon).", "HSE06 single point with a core hole, in VASP, from a semilocal warm-up, 7 runs (216 atoms): 1,347 to 2,001 s each on 16 vCPUs (AMD EPYC).", "PBEsol single points without a core hole and with each, in VASP, from a semilocal warm-up, 5 runs (216 atoms): 280 to 1,236 s each on 16 vCPUs (AMD EPYC, Intel Xeon).", "PBEsol single point without a core hole, in VASP, from a semilocal warm-up (216 atoms): 227 s on 16 vCPUs (Intel Xeon)."]}